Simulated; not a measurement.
{"formula": "RbNbSe3", "space_group": "Cmc2_1", "property": "electric field gradients and quadrupole couplings", "method": {"name": "r²SCAN+rVV10", "program": "dft", "known_error": "In our tests on 74 crystals, 83 quadrupole couplings of various elements lay typically 10% from the measured ones, and within 25% four times in five, though small ones can be far off."}, "notes": ["The gradients are for atoms at rest. Vzz is the tensor's principal value of largest size. A coupling is the size of eQVzz/h, for the isotope's tabulated quadrupole moment Q (Stone, IAEA, INDC(NDS)-0833, 2021). A site's number counts its element's sites in the structure's order."], "caution": "Some of these results are doubtful; see the notes after them.", "structure": {"cell": {"a": 7.359, "b": 12.558, "c": 6.131}, "sites": [["Rb", "4a", 0, 0.1572, 0], ["Nb", "4a", 0, 0.4694, 0.2246], ["Se", "4a", 0, 0.3398, 0.5291], ["Se", "8b", 0.2453, 0.4109, -0.0094]], "relaxed_in": "r²SCAN+rVV10", "starting_structure": "a calculated one from the Open Quantum Materials Database"}, "values": {"sites": {"Rb": {"Vzz_1e21_V_per_m2": 1.79, "asymmetry": 0.25, "isotope": "87Rb", "quadrupole_coupling_size_MHz": 5.77, "highest_NQR_line_MHz": 2.92}, "Nb": {"Vzz_1e21_V_per_m2": -6.94, "asymmetry": 0.23, "Vzz_axis": "at 59° to its shortest bond (to Se)", "isotope": "93Nb", "quadrupole_coupling_size_MHz": 53.7, "highest_NQR_line_MHz": 8.92}, "Se1": {"Vzz_1e21_V_per_m2": 11.5, "asymmetry": 0.32}, "Se2": {"Vzz_1e21_V_per_m2": 14.7, "asymmetry": 0.45}}}, "ground_state": {"method": "r²SCAN+rVV10", "program": "dft", "energy_above_hull_meV_per_atom": 5, "magnetic_order": "none"}, "notes_on_the_results": {"notes": ["By Löwdin's projections, Nb's d orbitals hold 3.96 electrons, and dxy + dx²−y² − (dxz + dyz)/2 − dz² is −0.13, with z along the axis of Vzz. These counts move charge from anions to cations, so they compare only between sites with like neighbours, and to about 0.03 electron. A positive imbalance makes Vzz more positive, but uneven p orbitals, which aren't counted, often outweigh it.", "At Rb, Se1 and Se2, a coarser mesh of k-points may change the gradient by up to a quarter, or by 0.04 × 10²¹ V/m² where it is small.", "The remaining notes are on the crystal's structure and ground state.", "The crystal's relaxation moved far from the starting structure.", "The ground state's bands, in r²SCAN+rVV10, touch or overlap only slightly, and that functional can close a real gap."]}, "run_times": {"this_property": ["r²SCAN+rVV10 single point with electric field gradients, 2 runs (10 atoms): 59 s (756 k-points) and 73 s (1,584 k-points) on 16 vCPUs (Intel Xeon).", "r²SCAN+rVV10 single point (10 atoms, 336 k-points): 39 s on 16 vCPUs (Intel Xeon).", "Together these used 46 vCPU-minutes."]}}